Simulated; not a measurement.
{"formula": "Y3Rh4Zn4", "space_group": "Immm", "property": "Bader charges", "method": {"name": "r²SCAN, with Bader's analysis of the density", "program": "our DFT code", "known_error": "In our tests on over 100 crystals, our DFT code's and VASP's mean charges of an element differed by 0.01 e in the median, and by about 0.3 e at most, in perchlorates, where our DFT code's match a calculation with all the electrons."}, "notes": ["Sites are numbered by element in the order of the structure's list, and are given only where an element's atoms differ by 0.05 e or more.", "A Bader charge is not an oxidation state: in a salt it's usually smaller, and in an alloy it also counts how the atoms share the space.", "Our own script averages the atoms' charges, and gives any maximum of the density on a bond between two like atoms of a non-metal or metalloid to those atoms.", "Electrons between the atoms, as in an electride, count as an atom's unless the density has a maximum there."], "structure": {"cell": {"a": 4.085, "b": 7.02, "c": 13.832}, "sites": [["Y", "2a", 0, 0, 0], ["Y", "4j", 0.5, 0, 0.374], ["Rh", "4h", 0, 0.1889, 0.5], ["Rh", "4i", 0, 0, 0.2214], ["Zn", "8l", 0, 0.3096, 0.328]], "relaxed_in": "r²SCAN", "starting_structure": "a calculated one from the Alexandria database"}, "values": {"mean_charges_e": {"Y": 1.72, "Rh": -1.3, "Zn": 0.01}, "charges_of_unlike_sites_e": {"Rh1": -1.44, "Rh2": -1.16}, "mean_basin_volumes_Å3": {"Y": 15.2, "Rh": 23.4, "Zn": 14.8}}, "ground_state": {"method": "r²SCAN", "program": "our DFT code", "energy_above_hull_meV_per_atom": 50, "magnetic_order": "none"}, "run_times": {"this_property": ["Our DFT code, r²SCAN single point with Bader charges (11 atoms, 432 k-points): 40 s on 4 vCPUs (AMD EPYC)."]}}